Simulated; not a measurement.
{"formula": "Cs3Rb3CaCl8", "space_group": "R-3m", "property": "band gap", "method": {"name": "HSE06, without phonons or spin–orbit coupling, but for the values that name the coupling", "program": "dft"}, "notes": ["Coordinates of k are in the reciprocal axes of the conventional cell."], "structure": {"cell": {"a": 9.254, "c": 23.723}, "sites": [["Cs", "9d", 0.5, 0, 0.5], ["Rb", "9e", 0.5, 0, 0], ["Ca", "3a", 0, 0, 0], ["Cl", "6c", 0, 0, 0.2559], ["Cl", "18h", 0.1417, 0.8583, 0.0664]], "relaxed_in": "r²SCAN+rVV10", "starting_structure": "a calculated one from the Alexandria database"}, "values": {"band_gap_eV": 6.21, "gap_type": "direct", "valence_top_at": "Γ", "conduction_bottom_at": "Γ", "least_direct_gap_eV": 6.21, "band_gap_with_spin_orbit_eV": 6.19}, "ground_state": {"method": "r²SCAN+rVV10", "program": "dft", "energy_above_hull_meV_per_atom": 40, "band_gap_eV": 5.41, "magnetic_order": "none"}, "notes_on_the_results": {"notes": ["The valence bands are as high at the zone-boundary point k = (0, 0.5, 1), to within 0.01 eV.", "The gap with spin–orbit coupling is HSE06's, less the 0.02 eV that the coupling takes from the gap in r²SCAN on this structure."], "on_the_method": {"known_error": "In our tests on 19 halides to which it gave over 6 eV, HSE06 was 2 eV narrower than the measured gap on average."}}, "run_times": {"this_property": ["HSE06 single point (15 atoms, 2×2×2 k-mesh): 21 s on 16 vCPUs (Intel Xeon).", "r²SCAN single point, 2 runs (15 atoms): 12 s (16 k-points) and 26 s (4×4×4 k-mesh) on 4 vCPUs (Intel Xeon).", "r²SCAN single point with band energies (15 atoms, 16 k-points, bands at 30 k-points): 10 s on 16 vCPUs (Intel Xeon).", "r²SCAN single point with band energies (15 atoms, 16 k-points, bands at 20 k-points): 12 s on 4 vCPUs (Intel Xeon).", "r²SCAN+SOC single point with band energies (15 atoms, 16 k-points, with a search for the band edges over many further k-points): 10 s on 16 vCPUs (AMD EPYC).", "Together these used 14 vCPU-minutes.", "Of these, the runs added for a study of the band edges with spin–orbit coupling (methods run: r²SCAN, r²SCAN+SOC) used 8.7 vCPU-minutes.", "A calculation may also rest on runs that weren't added for it."]}}